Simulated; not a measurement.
{"formula": "C9H10ClN3O5Ru", "space_group": "P-1", "property": "Mössbauer parameters", "of": {"nucleus": "99Ru"}, "method": {"name": "r²SCAN+rVV10", "program": "dft", "known_error": "In our tests its isomer shifts missed 11 measured ones by 0.06 mm/s on average, of a range of 1.9."}, "notes": ["The parameters are for atoms at rest. Velocities are for the γ ray of 89.4 keV. The coupling is eQVzz, for the excited level's tabulated quadrupole moment Q of +231 mb (Stone, IAEA, INDC(NDS)-0833, 2021).", "The isomer shift is against Ru metal, from the density at the nucleus by a straight line that is fitted to the measured shifts of 11 sites. Four of those are complex ions, which we calculated in salts of our own choice. We haven't compared this nucleus's calculated couplings with measured ones.", "The remaining notes are on the crystal's structure and ground state.", "In a crystal of molecules, the gap in r²SCAN+rVV10 was typically 35 to 45% narrower than by G₀W₀ in our tests."], "structure": {"cell": {"a": 6.824, "b": 7.614, "c": 13.694, "alpha": 75.23, "beta": 90.72, "gamma": 65.28}, "sites": [["Ru", "2i", 0.1848, 0.2892, 0.2524], ["C", "2i", 0.0434, 0.7862, 0.4171], ["C", "2i", 0.0691, 0.2926, 0.1285], ["C", "2i", 0.0865, 0.8837, 0.6335], ["C", "2i", 0.1883, 0.561, 0.1874], ["C", "2i", 0.1926, 0.8394, 0.3673], ["C", "2i", 0.2147, 0.6719, 0.6518], ["C", "2i", 0.36, 0.7559, 0.0952], ["C", "2i", 0.4629, 0.1502, 0.2213], ["C", "2i", 0.4374, 0.2876, 0.9554], ["O", "2i", 0.002, 0.2878, 0.0525], ["O", "2i", 0.035, 0.7234, 0.185], ["O", "2i", 0.2396, 0.3601, 0.7172], ["O", "2i", 0.3647, 0.5602, 0.1459], ["O", "2i", 0.367, 0.9315, 0.7997], ["N", "2i", 0.1101, 0.0445, 0.3362], ["N", "2i", 0.1305, 0.0378, 0.584], ["N", "2i", 0.1281, 0.5609, 0.7016], ["H", "2i", 0.0464, 0.641, 0.4509], ["H", "2i", 0.1416, 0.3052, 0.7579], ["H", "2i", 0.2114, 0.8447, 0.041], ["H", "2i", 0.2666, 0.0268, 0.5512], ["H", "2i", 0.3552, 0.8331, 0.153], ["H", "2i", 0.292, 0.3705, 0.8993], ["H", "2i", 0.3505, 0.7443, 0.3518], ["H", "2i", 0.3712, 0.6097, 0.625], ["H", "2i", 0.4309, 0.3746, 1.0084], ["H", "2i", 0.4351, 0.1467, 0.998], ["Cl", "2i", 0.3355, 0.2793, 0.419]], "relaxed_in": "r²SCAN+rVV10", "starting_structure": "a measured one from the Crystallography Open Database"}, "values": {"sites": {"Ru": {"isomer_shift_mm_per_s": -0.08, "quadrupole_coupling_mm_per_s": 0.6, "Vzz_1e21_V_per_m2": 7.71, "asymmetry": 0.73, "Vzz_axis": "towards a neighbouring C"}}}, "ground_state": {"method": "r²SCAN+rVV10", "program": "dft", "energy_above_hull_meV_per_atom": 245, "magnetic_order": "none"}, "notes_on_the_results": {"notes": ["By Löwdin's projections, Ru's d orbitals hold 6.94 electrons, and dxy + dx²−y² − (dxz + dyz)/2 − dz² is +0.14, with z along the axis of Vzz. These counts move charge from anions to cations, so they compare only between sites with like neighbours, and to about 0.03 electron. A positive imbalance makes Vzz more positive, but uneven p orbitals, which aren't counted, often outweigh it."]}, "run_times": {"this_property": ["r²SCAN+rVV10 single point with electric field gradients (58 atoms, 80 k-points): 35 s on 16 vCPUs (Intel Xeon).", "r²SCAN+rVV10 single point (58 atoms, 80 k-points): 69 s on 16 vCPUs (Intel Xeon).", "Together these used 28 vCPU-minutes."]}}